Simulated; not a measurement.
{"formula": "K2TiO2Se", "space_group": "C2/c", "property": "orbital make-up of the electronic states", "method": {"name": "r²SCAN, with Löwdin's projections of the states", "program": "our DFT code", "known_error": "In our tests on 61 crystals, our DFT code and VASP agreed within 0.05 eV on a centre and 1 point on a share nine times in ten, but another choice of orbitals often changes a share by 10 to 60% of itself, and typically moves a centre by 0.1 eV, or by 0.3 for an early metal's d and 0.7 for a metal's p."}, "notes": ["Our DFT code projects the states on free atoms' orbitals, made orthogonal by Löwdin's method, and our own script averages over energy, so counts and shares are approximate.", "A shell's centre is the mean energy of the middle 80% of its filled states, over all its element's atoms, and its marks are the means around their 10% and 90% points. Its count includes its share of the bonds, so a formally empty shell has one too.", "What a shell has below the lowest energy that is counted, as in the 2s bands of N, O and F, is left out, so its count can be short.", "Energies are from the valence-band top, and states are counted down to −12 eV, or −17 for K 3p. A shell may have gaps between its marks, so its centre is a mean and needn't be a level. Weight in a distant band can pull a mark far out, and the centre too.", "The shares of the highest filled and the lowest empty state are means over any states that are degenerate with them. Those within 0.3 eV can differ, since a flatter band nearby can outweigh that state.", "The rest of the states lies in shells that aren't named, such as most elements' outer s, or in no orbital, as between the atoms. Most metals' empty p shells aren't projected on, so their neighbours' counts and shares take in part of that weight.", "These states are calculated without spin–orbit coupling, which would split Se 4p.", "The remaining notes are on the crystal's structure and ground state.", "The gap in r²SCAN is typically 20 to 30% too narrow, by our tests."], "values": {"filled_shells": {"K 3p": {"electrons_per_atom": 6.0, "centre_eV": -13.15, "lower_mark_eV": -13.4, "upper_mark_eV": -13.0}, "Ti 3d": {"electrons_per_atom": 2.2, "centre_eV": -3.27, "lower_mark_eV": -4.3, "upper_mark_eV": -1.3}, "O 2p": {"electrons_per_atom": 4.9, "centre_eV": -2.99, "lower_mark_eV": -4.2, "upper_mark_eV": -1.4}, "Se 4p": {"electrons_per_atom": 5.1, "centre_eV": -0.93, "lower_mark_eV": -2.1, "upper_mark_eV": -0.3}}, "shares_within_0.3_eV_of_the_valence_band_top_percent": {"Se 4p": 83, "O 2p": 10, "Ti 3d": 3, "the rest": 4}, "shares_within_0.3_eV_of_the_conduction_band_bottom_percent": {"Ti 3d": 80, "O 2p": 7, "Se 4p": 6, "the rest": 6}, "shares_of_the_highest_filled_state_percent": {"Se 4p": 83, "O 2p": 13, "Ti 3d": 2, "the rest": 2}, "shares_of_the_lowest_empty_state_percent": {"Ti 3d": 82, "O 2p": 5, "Se 4p": 4, "the rest": 8}}, "structure": {"cell": {"a": 10.254, "b": 8.786, "c": 5.478, "beta": 90.45}, "sites": [["K", "8f", 0.1793, 0.1556, 0.2609], ["Ti", "4e", 0, 0.5537, 0.25], ["O", "8f", 0.1181, 0.4657, 0.4652], ["Se", "4e", 0, 0.8328, 0.25]], "relaxed_in": "r²SCAN", "starting_structure": "a calculated one from the Open Quantum Materials Database"}, "ground_state": {"method": "r²SCAN", "program": "our DFT code", "energy_above_hull_meV_per_atom": 20, "magnetic_order": "none"}, "notes_on_the_results": {"notes": ["The highest energy at which K 3p holds most of the states is −12.94 eV, and the next band begins 1.70 eV above that."]}, "run_times": {"this_property": ["Our DFT code, r²SCAN single point with density of states (12 atoms, 80 k-points, 810-point k-mesh for the density of states): 33 s on 16 vCPUs (Intel Xeon)."]}}